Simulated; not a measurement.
{"formula": "Ca2Zn3Al", "space_group": "Fmmm", "property": "electric field gradients and quadrupole couplings", "method": {"name": "r²SCAN", "program": "dft", "known_error": "In our tests on 74 crystals, 83 quadrupole couplings of various elements lay typically 10% from the measured ones, and within 25% four times in five, though small ones can be far off."}, "notes": ["The gradients are for atoms at rest. Vzz is the tensor's principal value of largest size. A coupling is the size of eQVzz/h, for the isotope's tabulated quadrupole moment Q (Stone, IAEA, INDC(NDS)-0833, 2021). A site's number counts its element's sites in the structure's order."], "caution": "Some of these results are doubtful; see the notes after them.", "structure": {"cell": {"a": 7.424, "b": 9.017, "c": 15.6}, "sites": [["Ca", "8f", 0.25, 0.25, 0.25], ["Ca", "8g", 0.2451, 0, 0], ["Zn", "8i", 0, 0, 0.1663], ["Zn", "16m", 0, 0.2498, 0.4171], ["Al", "8i", 0, 0, 0.334]], "relaxed_in": "r²SCAN", "starting_structure": "a calculated one from the Alexandria database"}, "values": {"sites": {"Ca1": {"Vzz_1e21_V_per_m2": -0.5, "asymmetry": 0.73, "isotope": "43Ca", "quadrupole_coupling_size_MHz": 0.492, "highest_NQR_line_MHz": 0.1}, "Ca2": {"Vzz_1e21_V_per_m2": 0.47, "asymmetry": 0.5, "isotope": "43Ca", "quadrupole_coupling_size_MHz": 0.469, "highest_NQR_line_MHz": 0.098}, "Zn1": {"Vzz_1e21_V_per_m2": 7.99, "asymmetry": 0.02, "isotope": "67Zn", "quadrupole_coupling_size_MHz": 23.6, "highest_NQR_line_MHz": 7.07}, "Zn2": {"Vzz_1e21_V_per_m2": 8.88, "asymmetry": 0.01, "isotope": "67Zn", "quadrupole_coupling_size_MHz": 26.2, "highest_NQR_line_MHz": 7.86}, "Al": {"Vzz_1e21_V_per_m2": 3.32, "asymmetry": 0.03, "Vzz_axis": "along a", "isotope": "27Al", "quadrupole_coupling_size_MHz": 11.8, "highest_NQR_line_MHz": 3.53}}}, "ground_state": {"method": "r²SCAN", "program": "dft", "energy_above_hull_meV_per_atom": 42, "magnetic_order": "none"}, "notes_on_the_results": {"notes": ["By Löwdin's projections, Al's p orbital along the axis of Vzz holds 0.94 electrons, and the two across it 1.11 each on average. These counts move charge from anions to cations, so they compare only between sites with like neighbours, and to about 0.03 electron. In our tests an imbalance of under 0.2 electron followed the gradient poorly.", "At Ca1, Ca2, Zn1 and Zn2, a coarser mesh of k-points may change the gradient by up to a quarter, or by 0.04 × 10²¹ V/m² where it is small.", "The remaining notes are on the crystal's structure and ground state.", "Another structure of this formula, one built by analogy with a form of Ca₂Ag₃Al, in space group P6_3/mmc, lies 42 meV per atom below the crystal."]}, "run_times": {"this_property": ["r²SCAN single point with electric field gradients, 2 runs (12 atoms): 11 s (400 k-points) and 13 s (720 k-points) on 16 vCPUs (Intel Xeon).", "r²SCAN single point (12 atoms, 400 k-points): 21 s on 16 vCPUs (Intel Xeon).", "Together these used 12 vCPU-minutes."]}}